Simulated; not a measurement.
{"formula": "Ca2Sb3", "space_group": "Pnna", "property": "band gap", "method": {"name": "HSE06, without phonons or spin–orbit coupling, but for the values that name the coupling", "program": "dft", "known_error": "In our tests HSE06 closed several narrow gaps, of up to 0.3 eV, and an optical one of 0.75 eV. A zero can also be false where the real crystal has a lower symmetry."}, "structure": {"cell": {"a": 14.552, "b": 6.433, "c": 6.232}, "sites": [["Ca", "4c", 0.25, 0, 0.0627], ["Ca", "4d", -0.0006, 0.25, 0.25], ["Sb", "4d", 0.4248, 0.25, 0.25], ["Sb", "8e", 0.1549, 0.0668, 0.5804]], "relaxed_in": "r²SCAN+rVV10", "starting_structure": "a guess, made by putting other elements into another crystal's structure, and relaxing or resizing it with learned potentials"}, "values": {"band_gap_eV": 0.0, "band_gap_with_spin_orbit_eV": 0.0}, "ground_state": {"method": "r²SCAN+rVV10", "program": "dft", "energy_above_hull_meV_per_atom": 0, "band_gap_eV": 0.0, "band_gap_with_spin_orbit_eV": 0.0, "magnetic_order": "none"}, "notes_on_the_results": {"notes": ["When HSE06 is made self-consistent with spin–orbit coupling, there is still no gap."]}, "run_times": {"this_property": ["HSE06 single point with band energies (20 atoms, 24 k-points, bands at 11 k-points): 71 s on 32 vCPUs (Intel Xeon).", "r²SCAN+SOC single point with band energies (20 atoms, 60 k-points, with a search for the band edges over many further k-points): 39 s on 16 vCPUs (AMD EPYC).", "HSE06+SOC single point with band energies (20 atoms, 24 k-points, bands at 4 k-points): 21 min on 8 vCPUs (Intel Xeon).", "r²SCAN single point (20 atoms, 18 k-points): 22 s on 4 vCPUs (Intel Xeon).", "r²SCAN single point (20 atoms, 168 k-points): 28 s on 16 vCPUs (Intel Xeon).", "r²SCAN single point with band energies (20 atoms, 80 k-points, bands at 99 k-points): 86 s on 16 vCPUs (Intel Xeon).", "Together these used 4.1 vCPU-hours."]}}